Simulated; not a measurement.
{"formula": "In4Ge", "space_group": "C2/m", "property": "electric field gradients and quadrupole couplings", "method": {"name": "r²SCAN", "program": "dft", "known_error": "In our tests on 74 crystals, 83 quadrupole couplings of various elements lay typically 10% from the measured ones, and within 25% four times in five, though small ones can be far off."}, "notes": ["The gradients are for atoms at rest. Vzz is the tensor's principal value of largest size. A coupling is the size of eQVzz/h, for the isotope's tabulated quadrupole moment Q (Stone, IAEA, INDC(NDS)-0833, 2021). A site's number counts its element's sites in the structure's order.", "Spin–orbit coupling is left out, which can move the gradients at and beside In. In our tests it moved some heavy elements' by next to nothing, and Bi's in Bi₂Se₃ by over half."], "caution": "Some of these results are doubtful; see the notes after them.", "values": {"sites": {"In1": {"Vzz_1e21_V_per_m2": 1.42, "asymmetry": 0.97, "isotope": "115In", "quadrupole_coupling_size_MHz": 26.4, "highest_NQR_line_MHz": 4.05}, "In2": {"Vzz_1e21_V_per_m2": -3.24, "asymmetry": 0.33, "Vzz_axis": "along c (towards a neighbouring In)", "isotope": "115In", "quadrupole_coupling_size_MHz": 60.5, "highest_NQR_line_MHz": 10.0}, "Ge": {"Vzz_1e21_V_per_m2": -4.65, "asymmetry": 0.11, "isotope": "73Ge", "quadrupole_coupling_size_MHz": 22.0, "highest_NQR_line_MHz": 3.67}}}, "structure": {"cell": {"a": 5.563, "b": 3.271, "c": 13.84, "beta": 90.82}, "sites": [["In", "4i", 0.1638, 0.5, 0.6023], ["In", "4i", 0.3417, 0, 0.176], ["Ge", "2a", 0, 0, 0]], "relaxed_in": "r²SCAN", "starting_structure": "a guess, made by putting other elements into another crystal's structure, and relaxing or resizing it with learned potentials"}, "ground_state": {"method": "r²SCAN", "program": "dft", "energy_above_hull_meV_per_atom": 114, "magnetic_order": "none"}, "notes_on_the_results": {"notes": ["At In1, a coarser mesh of k-points changes the gradient by 9%.", "By Löwdin's projections, In1's p orbital along the axis of Vzz holds 0.57 electrons, and the two across it 0.58 each on average; In2's p orbital along the axis of Vzz holds 0.60 electrons, and the two across it 0.56 each on average. These counts move charge from anions to cations, so they compare only between sites with like neighbours, and to about 0.03 electron. In our tests an imbalance of under 0.2 electron followed the gradient poorly.", "At Ge, a coarser mesh of k-points may change the gradient by up to a quarter, or by 0.04 × 10²¹ V/m² where it is small.", "Where the asymmetry is near 1, Vzz's sign and axis say little.", "The remaining notes are on the crystal's structure and ground state.", "The crystal's relaxation moved far from the starting structure.", "Started from a learned potential's guess instead, DFT relaxes the crystal into another form, with space group C2/m and 25.28 Å³ per atom, which is 40 meV per atom lower, and which the energy above the hull doesn't count."]}, "run_times": {"this_property": ["r²SCAN single point with electric field gradients, 2 runs (5 atoms): 12 s (1,440 k-points) and 20 s (3,000 k-points) on 16 vCPUs (AMD EPYC).", "r²SCAN single point (5 atoms, 768 k-points): 30 s on 4 vCPUs (AMD EPYC).", "Together these used 11 vCPU-minutes."]}}